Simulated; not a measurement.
{"material": "SrHf₀.₅Sn₀.₅O₃/PbZrO₃ on SrHf₀.₅Sn₀.₅O₃(001)", "family": "junctions of perovskite oxides", "design": {"substrate": "SrHf0.5Sn0.5O3", "face": "001", "first": "SrHf0.5Sn0.5O3", "second": "PbZrO3"}, "junction": "SrHf₀.₅Sn₀.₅O₃/PbZrO₃ on SrHf₀.₅Sn₀.₅O₃(001)", "structure": "perovskite", "substrate": "SrHf₀.₅Sn₀.₅O₃", "face": "(001)", "method": {"program": "dft", "version": "0.2.0 for most permittivities and relaxations of superlattices", "settings": "PAW at 520 eV. Each layer is relaxed in r²SCAN as a strained bulk crystal. Its band edges are those of a dielectric-dependent hybrid, which is PBE0 with its share of exact exchange set once to the inverse of the layer's electronic permittivity in r²SCAN. r²SCAN adds the shifts from a finer k-mesh and from spin–orbit coupling. The potentials at the atoms of an r²SCAN superlattice line up the two layers, whose middles are held while the interfaces relax, and the barriers are the mean of its two interfaces'."}, "check_against_measurements": {"summary": "The barrier for holes was compared with five measured junctions (Schafranek et al., 2011; Treske et al., 2015; Baniecki et al., 2017; Kim et al., 2019; Hoffmann et al., 2026), which are too few for a verdict. Two of the five are photoemission values that their authors think 0.3 and 0.4 eV too small, and two more junctions were left out since laboratories disagree. Its mean error was 0.58 eV in a value, more than the measured values' mean size of 0.34 eV, and 0.43 eV in a change between two junctions, which beats predicting no change (0.73 eV) only through one of the five. Two barriers calculated as 1.1 eV were measured as 0.16 and 0.30 eV, and one calculated as −0.54 eV as 0.15 eV. HSE06, which hadn't been chosen beforehand, did better on the same five, with 0.37 eV in a value and 0.16 eV in a change. The barrier for electrons did worse than predicting no change, with a mean error of 1.2 eV on six junctions, whose values were derived from valence offsets and gaps, or from tunnelling fits that their authors call underestimates (Kim et al., 2017 and 2019; Cho et al., 2021). Alloys and the gaps are unchecked.", "properties": {"barrier for holes": {"bar": "missed, with too few cases, an error in a change of 0.43 eV, against a bar of 0.35 and 0.73 for predicting no change, and an error in a value of 0.58 eV, against a bar of 0.17", "least_change_taken_as_resolved": "0.75 eV"}}, "failed": {"barrier for electrons": "an error in a change of 0.83 eV, against a bar of 0.13 and 0.27 for predicting no change"}}, "warnings": "An alloy is one small ordered cell, the interfaces are undoped, and the atoms don't vibrate. Whether a layer could be grown, or would relax its strain, separate or take another structure, is untested. Each bulk layer keeps a centre of inversion, so a ferroelectric is calculated unpolarised. The superlattice's free planes can polarise. In five junctions with a titanate, barring their moves in the plane changed the r²SCAN line-up by up to 0.05 eV. Relaxed in the DFT code's r²SCAN, eleven alloys' lattice constants lay from 0.1% below to 0.8% above the interpolated ones, so an alloy's strains can be out by that much. Two B cations in equal amounts are in rock-salt order, whose gap may be far from a random alloy's. The layers share an AO plane at one interface and a BO₂ plane at the other, and the barriers are the mean of the two. Those planes leave no charge even where the cations' valences differ, so any electron gas is left out.", "definitions": "The barrier for electrons is the second layer's conduction edge less the first's, and that for holes is the first's valence edge less the second's. Of the four methods, the last is the result, and the only one that the check against measurements speaks of. The substrate only sets the lattice in the plane. Strain is positive under tension, against a lattice that in an alloy is interpolated linearly between calculated ones.", "barriers_from_the_first_layer_into_the_second_eV": {"r²SCAN": {"electrons": -1.119, "holes": -0.754}, "HSE06": {"electrons": -1.187, "holes": -1.085}, "dielectric-dependent hybrid": {"electrons": -1.427, "holes": -1.503}, "that hybrid with spin–orbit coupling": {"electrons": -1.802, "holes": -1.498}}, "calculated_alignment": "straddling (type I)", "layers": [{"material": "SrHf₀.₅Sn₀.₅O₃", "is_an_ordered_model_of_an_alloy": true, "strains_along_the_cell_vectors_in_the_plane_percent": [0.0, 0.0], "principal_strains_in_the_plane_percent": [0.0, 0.0], "strain_along_the_growth_percent": -0.08, "mean_bonds_A": {"Hf–O": 2.074, "Sn–O": 2.061}, "mean_B_O_B_angles_degrees": {"in the plane": 159.3, "across the plane": 158.7}, "electronic_permittivity_r2scan": 3.94, "share_of_exact_exchange": 0.254, "orbitals_of_the_edges_r2scan": {"valence": {"O 2p": 0.988}, "conduction": {"O 2s": 0.289, "O 2p": 0.117, "Hf 5s": 0.006, "Hf 6s": 0.102, "Sn 5s": 0.212, "Sr 4s": 0.015, "Sr 5s": 0.26}}, "gap_eV": {"r²SCAN": 5.001, "HSE06": 5.968, "dielectric-dependent hybrid": 6.749, "that hybrid with spin–orbit coupling": 6.754}, "structure_before_relaxing_A": {"symbols": ["O", "O", "O", "O", "O", "O", "O", "O", "O", "O", "O", "O", "Hf", "Sn", "Sn", "Hf", "Sr", "Sr", "Sr", "Sr"], "cell": [[5.751, 0.0, 0.0], [0.0, 5.751, 0.0], [0.0, 0.0, 8.134]], "positions": [[1.293975, 1.581525, -0.203329], [4.169475, 1.293975, 0.203329], [1.581525, 4.457025, -0.203329], [4.457025, 4.169475, 0.203329], [0.28758, 0.0, 2.0335], [2.58792, 2.8755, 2.0335], [1.293975, 1.581525, 4.270329], [4.169475, 1.293975, 3.863671], [1.581525, 4.457025, 4.270329], [4.457025, 4.169475, 3.863671], [-0.28758, 0.0, 6.1005], [3.16308, 2.8755, 6.1005], [0.0, 0.0, 0.0], [2.8755, 2.8755, 0.0], [0.0, 0.0, 4.067], [2.8755, 2.8755, 4.067], [2.8755, 0.0, 2.0335], [0.0, 2.8755, 2.0335], [2.8755, 0.0, 6.1005], [0.0, 2.8755, 6.1005]]}, "structure_after_relaxing_A": {"symbols": ["O", "O", "O", "O", "O", "O", "O", "O", "O", "O", "O", "O", "Hf", "Sn", "Sn", "Hf", "Sr", "Sr", "Sr", "Sr"], "cell": [[5.751, 0.0, 0.0], [0.0, 5.751, 0.0], [-0.004264, 0.0, 8.127539]], "positions": [[1.264614, 1.615615, 7.84708], [4.133079, 1.267114, 0.276354], [1.613657, 4.483886, 7.851184], [4.482122, 4.135385, 0.280459], [0.374492, 0.071782, 2.038227], [2.498876, 2.947282, 2.025542], [1.255447, 1.608386, 4.340124], [4.142246, 1.259885, 3.783311], [1.60449, 4.491115, 4.344228], [4.491289, 4.142614, 3.787415], [5.372244, -0.071782, 6.089312], [3.24786, 2.803718, 6.101996], [0.0, 0.0, 0.0], [2.8755, 2.8755, -0.0], [-0.002132, 0.0, 4.063769], [2.873368, 2.8755, 4.063769], [2.903132, -0.136508, 2.028636], [-0.029764, 2.738992, 2.035133], [2.843604, 0.136508, 6.098902], [0.0255, 3.012008, 6.092406]]}}, {"material": "PbZrO₃", "is_an_ordered_model_of_an_alloy": false, "strains_along_the_cell_vectors_in_the_plane_percent": [-1.63, -1.63], "principal_strains_in_the_plane_percent": [-1.63, -1.63], "strain_along_the_growth_percent": 1.51, "mean_bonds_A": {"Zr–O": 2.098}, "mean_B_O_B_angles_degrees": {"in the plane": 154.9, "across the plane": 160.3}, "electronic_permittivity_r2scan": 5.94, "share_of_exact_exchange": 0.168, "orbitals_of_the_edges_r2scan": {"valence": {"O 2p": 0.758, "Pb 6s": 0.234}, "conduction": {"O 2s": 0.145, "O 2p": 0.09, "Zr 4s": 0.011, "Zr 5s": 0.012, "Zr 4d": 0.055, "Pb 6p": 0.684}}, "gap_eV": {"r²SCAN": 3.129, "HSE06": 3.696, "dielectric-dependent hybrid": 3.819, "that hybrid with spin–orbit coupling": 3.454}, "structure_before_relaxing_A": {"symbols": ["O", "O", "O", "O", "O", "O", "O", "O", "O", "O", "O", "O", "Zr", "Zr", "Zr", "Zr", "Pb", "Pb", "Pb", "Pb"], "cell": [[5.751, 0.0, 0.0], [0.0, 5.751, 0.0], [0.0, 0.0, 8.348668]], "positions": [[1.293975, 1.581525, -0.208729], [4.169475, 1.293975, 0.208729], [1.581525, 4.457025, -0.208729], [4.457025, 4.169475, 0.208729], [0.287533, 0.0, 2.087167], [2.587967, 2.8755, 2.087167], [1.293975, 1.581525, 4.383063], [4.169475, 1.293975, 3.965605], [1.581525, 4.457025, 4.383063], [4.457025, 4.169475, 3.965605], [-0.287533, 0.0, 6.261501], [3.163033, 2.8755, 6.261501], [0.0, 0.0, 0.0], [2.8755, 2.8755, 0.0], [0.0, 0.0, 4.174334], [2.8755, 2.8755, 4.174334], [2.8755, 0.0, 2.087167], [0.0, 2.8755, 2.087167], [2.8755, 0.0, 6.261501], [0.0, 2.8755, 6.261501]]}, "structure_after_relaxing_A": {"symbols": ["O", "O", "O", "O", "O", "O", "O", "O", "O", "O", "O", "O", "Zr", "Zr", "Zr", "Zr", "Pb", "Pb", "Pb", "Pb"], "cell": [[5.751, 0.0, 0.0], [0.0, 5.751, 0.0], [0.0, 0.0, 8.39212]], "positions": [[1.173438, 1.700228, 8.136226], [4.048938, 1.175272, 0.255894], [1.702062, 4.575728, 8.136226], [4.577562, 4.050772, 0.255894], [0.361312, 0.052382, 2.09803], [2.514188, 2.927882, 2.09803], [1.173438, 1.700228, 4.451954], [4.048938, 1.175272, 3.940166], [1.702062, 4.575728, 4.451954], [4.577562, 4.050772, 3.940166], [5.389688, -0.052382, 6.29409], [3.236812, 2.823118, 6.29409], [0.0, 0.0, 0.0], [2.8755, 2.8755, 0.0], [0.0, 0.0, 4.19606], [2.8755, 2.8755, 4.19606], [2.869433, -0.100744, 2.09803], [0.006067, 2.774756, 2.09803], [2.881567, 0.100744, 6.29409], [-0.006067, 2.976244, 6.29409]]}}], "superlattice": {"thicknesses_A": {"PbZrO₃": 23.1, "SrHf₀.₅Sn₀.₅O₃": 26.4}, "atoms_held": [1, 3, 6, 8, 11, 14, 17, 20, 23, 26, 29, 31, 34, 36, 39, 42, 45, 48, 51, 53, 56, 59, 63, 66, 70, 73, 76, 79, 82, 85, 89, 92, 95, 98, 102, 105, 108, 111, 115, 118], "structure_before_relaxing_A": {"symbols": ["O", "O", "O", "O", "O", "O", "O", "O", "O", "O", "O", "O", "O", "O", "O", "O", "O", "O", "O", "O", "O", "O", "O", "O", "O", "O", "O", "O", "O", "O", "O", "O", "O", "Zr", "Zr", "Zr", "Zr", "Zr", "Zr", "Zr", "Zr", "Zr", "Zr", "Zr", "Pb", "Pb", "Pb", "Pb", "Pb", "Pb", "Pb", "Pb", "Pb", "Pb", "Pb", "O", "O", "O", "O", "O", "O", "O", "O", "O", "O", "O", "O", "O", "O", "O", "O", "O", "O", "O", "O", "O", "O", "O", "O", "O", "O", "O", "O", "O", "O", "O", "O", "O", "O", "O", "O", "O", "O", "O", "Hf", "Hf", "Hf", "Sn", "Sn", "Sn", "Sn", "Sn", "Sn", "Sn", "Hf", "Hf", "Hf", "Sr", "Sr", "Sr", "Sr", "Sr", "Sr", "Sr", "Sr", "Sr", "Sr", "Sr", "Sr", "Sr"], "cell": [[5.751, 0.0, 0.0], [0.0, 5.751, 0.0], [-0.013858, 0.0, 49.492832]], "positions": [[1.15958, 1.700228, 49.236938], [1.173438, 1.700228, 8.136226], [1.173438, 1.700228, 16.528346], [4.048938, 1.175272, 8.648014], [4.048938, 1.175272, 17.040134], [1.688204, 4.575728, 49.236938], [1.702062, 4.575728, 8.136226], [1.702062, 4.575728, 16.528346], [4.577562, 4.050772, 8.648014], [4.577562, 4.050772, 17.040134], [0.361312, 0.052382, 2.09803], [0.361312, 0.052382, 10.49015], [0.361312, 0.052382, 18.88227], [2.514188, 2.927882, 2.09803], [2.514188, 2.927882, 10.49015], [2.514188, 2.927882, 18.88227], [1.173438, 1.700228, 4.451954], [1.173438, 1.700228, 12.844074], [1.173438, 1.700228, 21.236194], [4.048938, 1.175272, 3.940166], [4.048938, 1.175272, 12.332286], [4.048938, 1.175272, 20.724406], [1.702062, 4.575728, 4.451954], [1.702062, 4.575728, 12.844074], [1.702062, 4.575728, 21.236194], [4.577562, 4.050772, 3.940166], [4.577562, 4.050772, 12.332286], [4.577562, 4.050772, 20.724406], [5.389688, 5.698618, 6.29409], [5.389688, 5.698618, 14.68621], [3.236812, 2.823118, 6.29409], [3.236812, 2.823118, 14.68621], [3.236812, 2.823118, 23.07833], [0.0, 0.0, 0.0], [0.0, 0.0, 8.39212], [0.0, 0.0, 16.78424], [2.8755, 2.8755, 8.39212], [2.8755, 2.8755, 16.78424], [0.0, 0.0, 4.19606], [0.0, 0.0, 12.58818], [0.0, 0.0, 20.9803], [2.8755, 2.8755, 4.19606], [2.8755, 2.8755, 12.58818], [2.8755, 2.8755, 20.9803], [2.869433, 5.650256, 2.09803], [2.869433, 5.650256, 10.49015], [2.869433, 5.650256, 18.88227], [0.006067, 2.774756, 2.09803], [0.006067, 2.774756, 10.49015], [0.006067, 2.774756, 18.88227], [2.881567, 0.100744, 6.29409], [2.881567, 0.100744, 14.68621], [5.744933, 2.976244, 6.29409], [5.744933, 2.976244, 14.68621], [-0.006067, 2.976244, 23.07833], [1.267812, 1.615615, 24.829756], [1.263548, 1.615615, 32.957295], [1.259284, 1.615615, 41.084834], [4.132013, 1.267114, 25.386569], [4.127749, 1.267114, 33.514108], [4.123485, 1.267114, 41.641647], [4.133079, 1.267114, 0.276354], [1.616855, 4.483886, 24.83386], [1.612591, 4.483886, 32.961399], [1.608327, 4.483886, 41.088938], [4.481056, 4.135385, 25.390674], [4.476792, 4.135385, 33.518213], [4.472528, 4.135385, 41.645752], [4.482122, 4.135385, 0.280459], [0.373426, 0.071782, 27.148442], [0.369162, 0.071782, 35.275981], [0.364898, 0.071782, 43.40352], [2.49781, 2.947282, 27.135757], [2.493546, 2.947282, 35.263296], [2.489282, 2.947282, 43.390835], [1.254381, 1.608386, 29.450339], [1.250117, 1.608386, 37.577878], [1.245853, 1.608386, 45.705417], [4.14118, 1.259885, 28.893526], [4.136916, 1.259885, 37.021065], [4.132652, 1.259885, 45.148604], [1.603424, 4.491115, 29.454443], [1.59916, 4.491115, 37.581982], [1.594896, 4.491115, 45.709521], [4.490223, 4.142614, 28.89763], [4.485959, 4.142614, 37.025169], [4.481695, 4.142614, 45.152708], [5.375442, 5.679218, 23.071988], [5.371178, 5.679218, 31.199527], [5.366914, 5.679218, 39.327066], [5.36265, 5.679218, 47.454605], [3.246794, 2.803718, 31.212211], [3.24253, 2.803718, 39.33975], [3.238266, 2.803718, 47.467289], [-0.001066, 0.0, 25.110215], [-0.00533, 0.0, 33.237754], [-0.009594, 0.0, 41.365293], [2.874434, 2.8755, 25.110215], [2.87017, 2.8755, 33.237754], [2.865906, 2.8755, 41.365293], [2.8755, 2.8755, 0.0], [-0.003198, 0.0, 29.173984], [-0.007462, 0.0, 37.301523], [-0.011726, 0.0, 45.429062], [2.872302, 2.8755, 29.173984], [2.868038, 2.8755, 37.301523], [2.863774, 2.8755, 45.429062], [2.902066, 5.614492, 27.138851], [2.897802, 5.614492, 35.26639], [2.893538, 5.614492, 43.393929], [5.72017, 2.738992, 27.145348], [5.715906, 2.738992, 35.272887], [5.711642, 2.738992, 43.400426], [2.846802, 0.136508, 23.081578], [2.842538, 0.136508, 31.209117], [2.838274, 0.136508, 39.336656], [2.83401, 0.136508, 47.464195], [0.024434, 3.012008, 31.202621], [0.02017, 3.012008, 39.33016], [0.015906, 3.012008, 47.457699]]}, "structure_after_relaxing_A": {"symbols": ["O", "O", "O", "O", "O", "O", "O", "O", "O", "O", "O", "O", "O", "O", "O", "O", "O", "O", "O", "O", "O", "O", "O", "O", "O", "O", "O", "O", "O", "O", "O", "O", "O", "Zr", "Zr", "Zr", "Zr", "Zr", "Zr", "Zr", "Zr", "Zr", "Zr", "Zr", "Pb", "Pb", "Pb", "Pb", "Pb", "Pb", "Pb", "Pb", "Pb", "Pb", "Pb", "O", "O", "O", "O", "O", "O", "O", "O", "O", "O", "O", "O", "O", "O", "O", "O", "O", "O", "O", "O", "O", "O", "O", "O", "O", "O", "O", "O", "O", "O", "O", "O", "O", "O", "O", "O", "O", "O", "O", "Hf", "Hf", "Hf", "Sn", "Sn", "Sn", "Sn", "Sn", "Sn", "Sn", "Hf", "Hf", "Hf", "Sr", "Sr", "Sr", "Sr", "Sr", "Sr", "Sr", "Sr", "Sr", "Sr", "Sr", "Sr", "Sr"], "cell": [[5.751, 0.0, 0.0], [0.0, 5.751, 0.0], [-0.013858, 0.0, 49.492832]], "positions": [[1.283014, 1.59313, 49.199852], [1.173438, 1.700228, 8.136226], [1.175753, 1.696474, 16.521877], [4.048938, 1.175272, 8.648014], [4.046669, 1.170579, 17.033853], [1.583694, 4.446083, 49.205448], [1.702062, 4.575728, 8.136226], [1.696198, 4.567093, 16.536069], [4.577562, 4.050772, 8.648014], [4.585581, 4.041422, 17.039843], [0.282654, -0.118601, 2.108081], [0.361312, 0.052382, 10.49015], [0.34717, 0.086496, 18.881192], [2.585919, 2.771074, 2.081367], [2.514188, 2.927882, 10.49015], [2.522122, 2.834187, 18.88526], [1.199745, 1.670553, 4.451498], [1.173438, 1.700228, 12.844074], [1.21368, 1.658277, 21.285394], [4.027095, 1.147275, 3.974519], [4.048938, 1.175272, 12.332286], [4.030166, 1.148453, 20.766903], [1.672216, 4.54177, 4.457319], [1.702062, 4.575728, 12.844074], [1.705822, 4.569995, 21.248296], [4.591877, 4.025817, 3.976133], [4.577562, 4.050772, 12.332286], [4.594952, 4.02772, 20.723322], [5.380816, 5.67117, 6.29681], [5.389688, 5.698618, 14.68621], [3.239699, 2.7979, 6.288668], [3.236812, 2.823118, 14.68621], [3.24108, 2.805767, 23.063271], [0.013413, 0.030819, 0.005105], [0.0, 0.0, 8.39212], [0.001702, -0.00042, 16.784286], [2.8755, 2.8755, 8.39212], [2.876344, 2.88583, 16.784617], [0.004183, 0.036225, 4.205199], [0.0, 0.0, 12.58818], [-0.00231, -0.014053, 20.989091], [2.870805, 2.909418, 4.191731], [2.8755, 2.8755, 12.58818], [2.878135, 2.897133, 20.981014], [2.90559, 5.901841, 2.079531], [2.869433, 5.650256, 10.49015], [2.876934, 5.751043, 18.901412], [-0.029302, 3.04856, 2.080105], [0.006067, 2.774756, 10.49015], [0.009386, 2.769297, 18.864124], [2.885368, 0.145033, 6.289428], [2.881567, 0.100744, 14.68621], [5.740593, 3.021324, 6.291313], [5.744933, 2.976244, 14.68621], [0.022495, 2.919992, 23.064072], [1.288146, 1.604739, 24.833665], [1.263548, 1.615615, 32.957295], [1.259403, 1.616322, 41.08449], [4.144622, 1.27852, 25.381715], [4.127749, 1.267114, 33.514108], [4.12376, 1.266829, 41.641068], [4.085617, 1.228647, 0.222766], [1.645861, 4.508063, 24.861712], [1.612591, 4.483886, 32.961399], [1.609123, 4.484425, 41.089465], [4.466321, 4.156332, 25.423327], [4.476792, 4.135385, 33.518213], [4.473706, 4.135418, 41.645683], [4.505249, 4.089848, 0.233409], [0.371671, 0.082311, 27.148456], [0.369162, 0.071782, 35.275981], [0.365518, 0.073535, 43.401919], [2.497962, 2.93425, 27.134953], [2.493546, 2.947282, 35.263296], [2.491662, 2.947286, 43.391109], [1.254293, 1.608923, 29.452902], [1.250117, 1.608386, 37.577878], [1.245553, 1.610252, 45.704878], [4.141795, 1.260191, 28.898198], [4.136916, 1.259885, 37.021065], [4.131538, 1.257532, 45.151456], [1.604814, 4.492578, 29.450139], [1.59916, 4.491115, 37.581982], [1.596806, 4.493124, 45.705668], [4.491725, 4.141514, 28.896218], [4.485959, 4.142614, 37.025169], [4.485455, 4.141569, 45.155148], [5.388022, 5.725495, 23.055842], [5.371759, 5.677249, 31.199697], [5.366914, 5.679218, 39.327066], [5.369859, 5.678452, 47.453112], [3.246246, 2.805407, 31.212381], [3.24253, 2.803718, 39.33975], [3.234538, 2.807703, 47.468695], [-0.002623, -0.018396, 25.109688], [-0.00533, 0.0, 33.237754], [-0.009294, 0.000575, 41.363896], [2.881745, 2.882719, 25.108463], [2.87017, 2.8755, 33.237754], [2.86661, 2.875614, 41.365538], [2.872095, 2.890935, 0.010706], [-0.003286, -0.000336, 29.174211], [-0.007462, 0.0, 37.301523], [-0.00924, 0.002238, 45.425057], [2.872485, 2.876112, 29.173148], [2.868038, 2.8755, 37.301523], [2.865229, 2.876078, 45.431987], [2.899906, 5.622566, 27.139357], [2.897802, 5.614492, 35.26639], [2.894481, 5.613944, 43.393414], [5.720567, 2.730033, 27.149066], [5.715906, 2.738992, 35.272887], [5.713709, 2.740454, 43.399599], [2.85052, 0.155689, 23.078448], [2.842311, 0.137133, 31.208608], [2.838274, 0.136508, 39.336656], [2.840183, 0.135989, 47.462015], [0.023947, 3.011868, 31.202783], [0.02017, 3.012008, 39.33016], [0.016987, 3.02656, 47.454629]]}}, "run_times": ["r²SCAN relaxation of a strained layer in the DFT code, 4 runs (20 atoms): 30 to 40 s each on 16 vCPUs (AMD EPYC).", "r²SCAN bands and permittivity of a strained layer in the DFT code, 2 runs (20 atoms): 80 to 261 s each on 16 vCPUs (AMD EPYC, Intel Xeon).", "r²SCAN, HSE06, dielectric-dependent hybrid and spin–orbit levels of a strained layer in the DFT code, 2 runs (20 atoms): 117 to 163 s each on 16 vCPUs (AMD EPYC).", "r²SCAN relaxation of the superlattice (120 atoms): 984 s on 16 vCPUs (Intel Xeon)."]}